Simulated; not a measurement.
{"formula": "Cs3AgCa2Cl9", "space_group": "P-3m1", "property": "plasma frequency and Fermi velocity", "method": {"name": "r²SCAN+rVV10", "program": "The DFT code and BoltzTraP2 26.3.1", "known_error": "In our tests on 28 metals, its plasma frequencies missed the measured ones by 13% in the median and were mostly too high, most of all in the magnets Fe and FeSn, at 1.7 and 2.6 times the measured."}, "notes": ["BoltzTraP2 interpolated the bands from 156 irreducible k-points. The sums over the Fermi surface are at 300 K, without spin–orbit coupling. The plasma frequency is Drude's, unscreened. All electrons are taken to have one mean free path λ, which isn't calculated. Correlations that make electrons heavier are left out.", "These are the figures of the magnetic order that is given, and can change much with that order.", "The remaining notes are on the crystal's structure and ground state.", "Without a U, r²SCAN+rVV10 can turn an insulating oxide or halide with moments into a metal.", "r²SCAN+rVV10 can give a metal moments that are too large, or that the real one lacks, and can choose the wrong order."], "caution": "The crystal's structure or ground state is in some doubt; see the notes after the results.", "structure": {"cell": {"a": 7.478, "c": 9.201}, "sites": [["Cs", "1a", 0, 0, 0], ["Cs", "2d", "1/3", "2/3", 0.3377], ["Ag", "1b", 0, 0, 0.5], ["Ca", "2d", "1/3", "2/3", 0.8294], ["Cl", "3e", 0.5, 0, 0], ["Cl", "6i", 0.1634, 0.8366, 0.6607]], "relaxed_in": "r²SCAN+rVV10", "starting_structure": "a calculated one from the Alexandria database"}, "values": {"plasma_frequency_eV": 0.45, "rms_fermi_velocity_1e5_m_per_s": 0.64, "resistivity_times_mean_free_path_1e-16_ohm_m2": 170, "lowest_plasma_frequency_eV": 0.21, "highest_plasma_frequency_eV": 0.53, "resistivity_times_mean_free_path_along_best_axis_1e-16_ohm_m2": 126, "resistivity_times_mean_free_path_along_worst_axis_1e-16_ohm_m2": 580, "spin_polarisation_of_current_percent": -100}, "ground_state": {"method": "r²SCAN+rVV10", "program": "dft", "energy_above_hull_meV_per_atom": 53, "magnetic_order": "ferromagnetic", "kind_of_order_is_decided_in_this_method": false}, "notes_on_the_results": {"notes": ["The plasma frequency is 0.53 eV in the ab plane and 0.21 along c, with a root mean square of 0.45.", "The resistivity times λ is 126 × 10⁻¹⁶ Ω m² in the ab plane and 580 along c, with a harmonic mean of 170.", "The mean plasma frequency is 0.00 eV for the majority spin and 0.45 eV for the minority spin, which add in squares. In these sums the two spins have 0.00 and 0.56 states per eV and atom. With one relaxation time, the current's spin polarisation is 100%, in favour of the minority spin.", "The remaining notes are on the crystal's structure and ground state.", "The magnetic order is undecided, since the lowest states are too close to rank with confidence.", "The Ag ions lie on a symmetry axis and, by a rough count from the net moment, may have their d level partly filled. Uniform strains that split it led to no clearly lower state, but no run started from a Jahn–Teller distortion that alternates from ion to ion. So r²SCAN+rVV10 could have missed a gap that needs such a distortion, or an order of the orbitals or charges.", "The ground state's Fermi level lies less than 0.1 eV below a gap of about 5.0 eV, with 1 hole between them for every 15 atoms."]}, "run_times": {"this_property": ["r²SCAN+rVV10 single point with band energies, 5 runs (15 atoms, 288 k-points, spin-polarised): from 38 s (bands at 60 k-points) to 3.8 min (bands at 320 k-points) on 16 vCPUs, summing to 7.9 min.", "BoltzTraP2, band interpolation and Boltzmann transport, 3 runs (15 atoms, 4 bands): from 3 s (31 irreducible k-points) to 3 s (156 irreducible k-points) on 4 vCPUs (AMD EPYC), summing to 9 s.", "Together these used 2.1 vCPU-hours."]}}